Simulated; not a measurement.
{"formula": "Co4Al", "space_group": "I4/m", "property": "plasma frequency and Fermi velocity", "method": {"name": "r²SCAN", "program": "The DFT code and BoltzTraP2 26.3.1", "known_error": "In our tests on 28 metals, its plasma frequencies missed the measured ones by 13% in the median and were mostly too high, most of all in the magnets Fe and FeSn, at 1.7 and 2.6 times the measured."}, "notes": ["BoltzTraP2 interpolated the bands from 537 irreducible k-points. The sums over the Fermi surface are at 300 K, without spin–orbit coupling. The plasma frequency is Drude's, unscreened. All electrons are taken to have one mean free path λ, which isn't calculated. Correlations that make electrons heavier are left out.", "These are the figures of the magnetic order that is given, and can change much with that order.", "The remaining notes are on the crystal's structure and ground state.", "r²SCAN puts the magnetic metals Cr, Fe and Co too low in energy beside many of their compounds, so one that has been made can seem unstable, most of all where that element is among its competing phases.", "r²SCAN can give a metal moments that are too large, or that the real one lacks, and can choose the wrong order."], "structure": {"cell": {"a": 5.594, "c": 3.628}, "sites": [["Co", "8h", 0.196, 0.4036, 0], ["Al", "2a", 0, 0, 0]], "relaxed_in": "r²SCAN", "starting_structure": "a calculated one from the Alexandria database"}, "values": {"plasma_frequency_eV": 6.26, "rms_fermi_velocity_1e5_m_per_s": 5.19, "resistivity_times_mean_free_path_1e-16_ohm_m2": 8.99, "lowest_plasma_frequency_eV": 6.07, "highest_plasma_frequency_eV": 6.63, "resistivity_times_mean_free_path_along_best_axis_1e-16_ohm_m2": 6.67, "resistivity_times_mean_free_path_along_worst_axis_1e-16_ohm_m2": 10.9, "spin_polarisation_of_current_percent": 76}, "ground_state": {"method": "r²SCAN", "program": "dft", "energy_above_hull_meV_per_atom": 91, "magnetic_order": "ferromagnetic"}, "notes_on_the_results": {"notes": ["The plasma frequency is 6.07 eV in the ab plane and 6.63 along c, with a root mean square of 6.26.", "The resistivity times λ is 10.9 × 10⁻¹⁶ Ω m² in the ab plane and 6.67 along c, with a harmonic mean of 8.99.", "The mean plasma frequency is 5.87 eV for the majority spin and 2.17 eV for the minority spin, which add in squares. In these sums the two spins have 0.15 and 0.48 states per eV and atom, with root-mean-square velocities of 9.85 and 2.07 × 10⁵ m/s. With one relaxation time, the current's spin polarisation is 76%, in favour of the majority spin."]}, "run_times": {"this_property": ["r²SCAN single point with band energies, 3 runs (5 atoms, 2,048 k-points, spin-polarised): from 16 s (bands at 320 k-points) to 19 s (bands at 537 k-points) on 16 vCPUs (AMD EPYC), summing to 53 s.", "BoltzTraP2, band interpolation and Boltzmann transport, 2 runs (5 atoms): 21 s (9 bands, 181 irreducible k-points) and 30 s (10 bands, 537 irreducible k-points) on 4 vCPUs (AMD EPYC).", "Together these used 18 vCPU-minutes."]}}